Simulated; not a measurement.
{"formula": "Rb2SbB3O8", "space_group": "P2_1/c", "property": "spin–orbit splittings at the band edges", "method": {"name": "r²SCAN with spin–orbit coupling", "program": "dft", "known_error": "In our tests on 11 semiconductors with no atom heavier than tellurium, r²SCAN's split-off energies were typically 5% under the measured ones (in Carrier and Wei, arXiv:cond-mat/0403409), while its gaps are usually too narrow, and its spin splittings have had only one test against measurement (Sakano et al., arXiv:1205.3005)."}, "notes": ["The bands, and so the gap, were made self-consistent with spin–orbit coupling, with no atom moved.", "The crystal has an inversion, which with time reversal keeps every level twofold, so no band's spins are split.", "Coordinates of k are in the reciprocal axes of the conventional cell.", "The remaining notes are on the crystal's structure and ground state.", "The gap in r²SCAN is typically 20 to 30% too narrow, by our tests."], "structure": {"cell": {"a": 5.97, "b": 11.368, "c": 11.376, "beta": 103.67}, "sites": [["Rb", "4e", 0.2103, 0.0995, 0.416], ["Rb", "4e", 0.2504, 0.0977, 0.0175], ["Sb", "4e", 0.3695, 0.6902, 0.7193], ["B", "4e", 0.0989, 0.1666, 0.7073], ["B", "4e", 0.2423, 0.7405, 0.4468], ["B", "4e", 0.3332, 0.5237, 0.2046], ["O", "4e", 0.0155, 0.736, 0.9015], ["O", "4e", 0.0479, 0.6526, 0.7068], ["O", "4e", 0.1507, 0.0499, 0.6631], ["O", "4e", 0.2907, 0.641, 0.1806], ["O", "4e", 0.3094, 0.2276, 0.7701], ["O", "4e", 0.3078, 0.6614, 0.5416], ["O", "4e", 0.4159, 0.7153, 0.8979], ["O", "4e", 0.4506, 0.5175, 0.7403]], "relaxed_in": "r²SCAN", "starting_structure": "a measured one from the Crystallography Open Database"}, "values": {"r²SCAN_gap_without_the_coupling_eV": 4.51, "r²SCAN_gap_with_the_coupling_eV": 4.51, "valence_top_at": "near k = (0.5, 0, −0.08)", "conduction_bottom_at": "Γ", "valence_spin_splitting_meV": 0, "valence_spin_splitting_coefficient_α_eV_Å": 0, "conduction_spin_splitting_meV": 0, "conduction_spin_splitting_coefficient_α_eV_Å": 0}, "ground_state": {"method": "r²SCAN", "program": "dft", "energy_above_hull_meV_per_atom": 0, "magnetic_order": "none"}, "notes_on_the_results": {"notes": ["Without the coupling, neither edge is a threefold level that lies clear of the other bands, so no split-off energy is given."]}, "run_times": {"this_property": ["r²SCAN+SOC single point with band energies (56 atoms, 16 k-points, with a search for the band edges over many further k-points): 47 s on 16 vCPUs (AMD EPYC)."]}}